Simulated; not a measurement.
{"formula": "Fe3Ni", "space_group": "I4/mmm", "property": "relaxed structure and formation energy", "method": {"name": "r²SCAN", "program": "dft", "known_error": "On magnetic metals in our tests, it missed measured formation enthalpies by 0.08 eV per atom and volumes by 2% on average. Its competing phases and elements may have used any of our builds. Put on one zero, their energies agreed within 0.13 meV per atom in nine of ten, but about one magnetic run in fifty ended in another state."}, "notes": ["A learned potential took the relaxation's first steps, and DFT finished it. No distortion of lower symmetry was looked for, except any that an order of spins or orbitals brings, so the crystal may be unstable against one.", "The hull is built from a list of measured and predicted phases of these elements, in the same method. Most of those were relaxed by a learned potential and then loosely by DFT, which in a few left the potential's cell as it was.", "In our tests the cohesive energies of 22 transition metals missed by 0.4 eV per atom on average, and a compound carries its elements' errors in proportion.", "The states at the Fermi level are averaged over about 0.1 eV.", "A label such as Fe1 counts that element's sites, in the structure's order.", "The formation energy is relative to ferromagnetic bcc Fe and ferromagnetic fcc Ni.", "r²SCAN puts the magnetic metals Cr, Fe and Co too low in energy beside many of their compounds, so one that has been made can seem unstable, most of all where that element is among its competing phases. In our tests, the formation energies of CoSb, Co₂P, Zr₂Co, HfCo₂, FeGe, FeSi and Cr₃Si lay about 0.1 to 0.2 eV per atom above measured ones, but those of Pt's alloys with Cr or Fe (CrPt₃, FePt, FePt₃ and Fe₃Pt) lay about as far below.", "r²SCAN can give a metal moments that are too large, or that the real one lacks, and can choose the wrong order."], "caution": "Some of these results are doubtful; see the notes after them.", "structure": {"cell": {"a": 3.46, "c": 7.806}, "sites": [["Fe", "2a", 0, 0, 0], ["Fe", "4d", 0, 0.5, 0.25], ["Ni", "2b", 0, 0, 0.5]], "relaxed_in": "r²SCAN", "before_relaxation": {"source": "a calculated one from the Alexandria database", "space_group": "I4/mmm", "cell": {"a": 3.53, "c": 7.457}, "sites": [["Fe", "2a", 0, 0, 0], ["Fe", "4d", 0, 0.5, 0.25], ["Ni", "2b", 0, 0, 0.5]]}}, "values": {"formation_energy_eV_per_atom": -0.005, "energy_above_hull_meV_per_atom": 61, "cohesive_energy_eV_per_atom": 4.67, "band_gap_eV": 0.0, "states_at_fermi_level_per_eV_per_atom": 0.51, "unenhanced_sommerfeld_coefficient_mJ_per_K2_per_mol_of_atoms": 1.2, "density_g_per_cm3": 8.04, "volume_Å3_per_atom": 11.68, "magnetic_order": "ferromagnetic", "kind_of_order_is_decided_in_this_method": true, "net_moment_μB_per_formula_unit": 9.2, "dimensions_of_bonding": 3, "is_polar": false, "nearest_neighbours_Å": {"Fe–Fe": 2.45, "Fe–Ni": 2.45}, "neighbours": {"Fe1": "4 Ni at 2.45 Å and 8 Fe at 2.61 Å [cuboctahedron]", "Fe2": "8 Fe (4 at 2.45 and 4 at 2.61 Å) and 4 Ni at 2.61 Å [cuboctahedron]", "Ni": "12 Fe (4 at 2.45 and 8 at 2.61 Å) [cuboctahedron]"}, "shortest_distances_of_other_pairs_Å": {"Ni–Ni": 3.46}, "lowest_mixture_of_other_formulas": [{"formula": "Fe8Ni", "space_group": "I4/mmm", "share_of_atoms": 0.643, "formation_energy_eV_per_atom": -0.044, "structure_is_from": "Alexandria"}, {"formula": "FeNi", "space_group": "P4/mmm", "share_of_atoms": 0.357, "formation_energy_eV_per_atom": -0.105, "structure_is_from": "the Materials Project"}], "energy_above_that_mixture_meV_per_atom": 61}, "notes_on_the_results": {"notes": ["Another structure of this formula, one built by analogy with a form of Fe₃Co, in space group P4/mmm, lies 37 meV per atom below the crystal. That structure has a formation energy of −0.041 eV per atom and 11.5 Å³ per atom, and is listed with 4 atoms in its primitive cell. On its own mesh of k-points, that structure's gap is zero in r²SCAN."]}, "run_times": {"relaxation_and_ground_state": ["The learned potential PET-OMat, first guess at the structure, which DFT may not use (4 atoms): 9 s on 4 vCPUs (AMD EPYC).", "r²SCAN single point, 11 runs: from 4 s (4 atoms, 972 k-points, light settings) to 25 s (8 atoms, 512 k-points, spin-polarised, light settings) on 4 vCPUs (Intel Xeon), summing to 1.9 min.", "r²SCAN single point, 4 runs (spin-polarised, light settings): from 13 s (8 atoms, 512 k-points) to 22 s (16 atoms, 256 k-points) on 16 vCPUs, summing to 61 s.", "r²SCAN relaxation (4 atoms, 864 k-points, spin-polarised, 6 steps): 23 s on 4 vCPUs (Intel Xeon).", "r²SCAN relaxation, 4 runs (spin-polarised): from 17 s (8 atoms, 392 k-points, 6 steps) to 26 s (4 atoms, 4,500 k-points, 6 steps) on 16 vCPUs (Intel Xeon), summing to 85 s.", "r²SCAN single point with band energies (4 atoms, 4,500 k-points, bands at 391 k-points, spin-polarised): 20 s on 16 vCPUs (Intel Xeon).", "Together these used 54 vCPU-minutes."]}}